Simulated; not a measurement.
{"formula": "FrBiO2", "space_group": "C2/c", "property": "relaxed structure and formation energy", "method": {"name": "r²SCAN+rVV10", "program": "dft", "known_error": "On compounds with a large volume per atom in our tests, it missed measured formation enthalpies by 0.06 eV per atom and volumes by 1.7% on average."}, "notes": ["A learned potential took the relaxation's first steps, and DFT finished it. No distortion of lower symmetry was looked for, except any that an order of spins or orbitals brings, so the crystal may be unstable against one.", "The values with spin–orbit coupling rest on a further run, with no atom moved. All the others leave it out. In our tests on four compounds of Pb, formation energies lay 0.12 eV per atom below measured enthalpies on average without the coupling, and 0.03 below with it.", "The hull is built from a list of measured and predicted phases of these elements, in the same method. Most of those were relaxed by a learned potential and then loosely by DFT, which in a few left the potential's cell as it was.", "The formation energy is relative to bcc Fr (a calculated form, as the solid has never been made), rhombohedral Bi and O₂ molecules.", "Our list of phases has no other structure of this formula, so none was compared.", "Nearly all the compounds of Fr from which the hull is built are copies of like elements' compounds, so a missing competing phase is likelier than usual.", "Francium has no stable isotope, so this crystal is radioactive.", "Without spin–orbit coupling, a wide gap in r²SCAN+rVV10 of an oxide of Bi is typically within about 10% of the measured edge of absorption."], "structure": {"cell": {"a": 8.284, "b": 9.459, "c": 5.95, "beta": 121.79}, "sites": [["Fr", "4e", 0, 0.1431, 0.25], ["Bi", "4e", 0, 0.5872, 0.25], ["O", "8f", 0.1738, 0.4478, 0.2033]], "relaxed_in": "r²SCAN+rVV10", "before_relaxation": {"source": "a guess, made by putting other elements into another crystal's structure, with its cell estimated from like compounds, by learned potentials and a fit to DFT's volumes", "space_group": "C2/c", "cell": {"a": 8.45, "b": 9.517, "c": 6.058, "beta": 122.65}, "sites": [["Fr", "4e", 0, 0.1418, 0.25], ["Bi", "4e", 0, 0.5881, 0.25], ["O", "8f", 0.1753, 0.4471, 0.2078]]}}, "values": {"formation_energy_eV_per_atom": -1.461, "energy_above_hull_meV_per_atom": 0, "band_gap_eV": 2.74, "gap_is_direct": false, "least_direct_gap_eV": 2.75, "density_g_per_cm3": 7.78, "volume_Å3_per_atom": 24.77, "magnetic_order": "none", "formation_energy_with_spin_orbit_eV_per_atom": -1.378, "band_gap_with_spin_orbit_eV": 2.68, "least_direct_gap_with_spin_orbit_eV": 2.68, "dimensions_of_bonding": 3, "is_polar": false, "nearest_neighbours_Å": {"Bi–O": 2.08, "Fr–O": 3.06}, "neighbours": {"Fr": "6 O (2 at 3.06, 2 at 3.16 and 2 at 3.30 Å)", "Bi": "4 O (2 at 2.08 and 2 at 2.32 Å) [BiO₄, all to one side, with angles of 79, 91, 101 and 164°]", "O": "2 Bi at 2.08 and 2.32 Å (101° apart) and 3 Fr (1 at 3.06, 1 at 3.16 and 1 at 3.30 Å)"}, "shortest_distances_of_other_pairs_Å": {"Bi–Bi": 3.4, "Fr–Bi": 3.92}, "lowest_mixture_of_other_formulas": [{"formula": "Fr2Bi4O7", "space_group": "C2/c", "share_of_atoms": 0.65, "formation_energy_eV_per_atom": -1.435, "structure_is_by_analogy": true}, {"formula": "Fr3BiO3", "space_group": "P2_13", "share_of_atoms": 0.35, "formation_energy_eV_per_atom": -1.479, "structure_is_by_analogy": true}], "energy_above_that_mixture_meV_per_atom": -10}, "notes_on_the_results": {"notes": ["Through its 4 O, Bi shares edges with 2 Bi. That count leaves out Fr.", "The relaxed crystal is itself among the listed phases, one built by analogy with a form of CsBiO₂.", "No moments survive from a start with parallel spins.", "The band gap is indirect, from the zone-boundary point k = (0, 1, 0) to the zone-boundary point k = (0.5, 0.5, 0). The least direct gap lies at a point near k = (0.14, 1, 0.09). Here k is in the reciprocal axes of the conventional cell."]}, "run_times": {"relaxation_and_ground_state": ["The learned potential PET-MAD, first guess at the structure, which DFT may not use (8 atoms): 13 s on 4 vCPUs (AMD EPYC).", "r²SCAN+rVV10 single point, 3 runs (8 atoms): from 9 s (36 k-points) to 25 s (48 k-points, spin-polarised) on 4 vCPUs (AMD EPYC), summing to 49 s.", "r²SCAN+rVV10 relaxation, 2 runs (8 atoms, 48 k-points): 16 s (2 steps) and 46 s (8 steps) on 4 vCPUs (AMD EPYC).", "r²SCAN+rVV10 single point with band energies (8 atoms, 48 k-points, bands at 97 k-points): 7 s on 16 vCPUs (AMD EPYC).", "r²SCAN+rVV10 single point with band energies, 2 runs (8 atoms, 48 k-points): 11 s (bands at 20 k-points) and 13 s (bands at 33 k-points) on 4 vCPUs (AMD EPYC).", "r²SCAN+rVV10+SOC single point with band energies (8 atoms, 36 k-points, bands at 11 k-points): 25 s on 16 vCPUs (Intel Xeon).", "Together these used 18 vCPU-minutes."]}}